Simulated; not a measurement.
{"formula": "LiTlTeSe3", "space_group": "Cmcm", "property": "Bader charges", "method": {"name": "r²SCAN+rVV10, with Bader's analysis of the density", "program": "our DFT code", "known_error": "In our tests on over 100 crystals, our DFT code's and VASP's mean charges of an element differed by 0.01 e in the median, and by about 0.3 e at most, in perchlorates, where our DFT code's match a calculation with all the electrons."}, "notes": ["Sites are numbered by element in the order of the structure's list, and are given only where an element's atoms differ by 0.05 e or more.", "A Bader charge is not an oxidation state: in a salt it's usually smaller, and in an alloy it also counts how the atoms share the space.", "Our own script averages the atoms' charges, and gives any maximum of the density on a bond between two like atoms of a non-metal or metalloid to those atoms.", "Electrons between the atoms, as in an electride, count as an atom's unless the density has a maximum there.", "The values leave out spin–orbit coupling."], "structure": {"cell": {"a": 4.047, "b": 13.437, "c": 11.024}, "sites": [["Li", "4c", 0, 0.4302, 0.25], ["Tl", "4c", 0, 0.7258, 0.25], ["Te", "4a", 0, 0, 0], ["Se", "4c", 0, 0.042, 0.25], ["Se", "8f", 0, 0.3576, 0.0358]], "relaxed_in": "r²SCAN+rVV10", "starting_structure": "a calculated one from the Alexandria database"}, "values": {"mean_charges_e": {"Li": 0.87, "Tl": 0.55, "Te": 0.83, "Se": -0.75}, "charges_of_unlike_sites_e": {"Se1": -0.84, "Se2": -0.71}, "mean_basin_volumes_Å3": {"Li": 3.6, "Tl": 29.8, "Te": 22.8, "Se": 31.2}}, "ground_state": {"method": "r²SCAN+rVV10", "program": "our DFT code", "energy_above_hull_meV_per_atom": 29, "magnetic_order": "none"}, "run_times": {"this_property": ["Our DFT code, r²SCAN+rVV10 single point with Bader charges (12 atoms, 288 k-points): 17 s on 16 vCPUs (Intel Xeon)."]}}